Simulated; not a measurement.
{"fragment": "CHNH", "formula": "CH2N", "face": "IrAl(110)", "about": "Part of a network of reactions for the thermal atomic layer deposition of IrAl on itself. The slab was cut from the crystal at rev-vdW-DF2's lattice (a = 3.006 Å), and is 6.5 Å thick, with its lowest 50% of atoms held and Al and Ir outermost. In rev-vdW-DF2 it had the lowest surface energy, by only 1 to 3%, of 8 endings of 5 low-index faces that aren't polar, each in its smallest cell, at chemical potentials midway between those of the film's equilibria with its two neighbouring solids. In rev-vdW-DF2's tests of this slab with Cl, CO and an adatom, a finer k-mesh than the energies' moved an energy of adsorption by up to 0.04 eV (2.2%), a wider cell (where the site was the same) by 0.02 eV (1.0%), and more held layers by 0.08 eV (4.1%), where the percentages are of those energies' mean size.", "method": "Plane-wave PAW DFT. rev-vdW-DF2 made the structures and vibrations, from starts that learned potentials proposed, and r²SCAN+rVV10, optB88-vdW and RPBE are single points on those structures. optB88-vdW is close kin to rev-vdW-DF2, so their agreement shows little, and RPBE has no dispersion, so it binds large fragments too weakly. A star marks what is adsorbed. Each fragment is alone in its cell on a clean face, where a film that grows is crowded and rough. Energies are electronic, with no zero-point energy unless they say so. The slab is Al32Ir32, with its lowest 32 atoms held, in a cell of 1.02 nm² by 22.5 Å, with a dipole correction. Its k-mesh is 2×2 shifted for structures and 3×3 for energies, which are extrapolated from a Gaussian smearing of 0.2 eV. Each energy had a search for lower electronic states. rev-vdW-DF2's also tested for a magnet, and the other methods have spin only where it found one. Free molecules and solids were relaxed in rev-vdW-DF2 too, in cells and meshes of their own, and each method has one cutoff for them and the slab. Atoms count as bonded within 1.22 times the sum of their covalent radii plus 0.1 Å, and hollows of different stacking aren't told apart. Wavenumbers are with the slab held still, so by the reduced mass the stretch of a bond to one of its atoms is too low, by up to about half where that atom is much the lighter.", "search": "The learned potential PET-MAD relaxed 40 starts, which were made by docking it at random sites. It then tried 16 changes to the lowest. Another learned potential relaxed 96 more starts. DFT relaxed 5 of the proposed structures.", "known_errors": ["Against 9 binding energies of H, O and small molecules on Ru, Rh and Ir, derived from measurements, the mean absolute error was 0.33 eV (29% of the mean size) in rev-vdW-DF2, 0.49 (43%) in r²SCAN+rVV10, 0.33 (29%) in optB88-vdW and 0.29 (25%) in RPBE. In rev-vdW-DF2, all of them were too strong. RPBE's error is mostly that of NH₃ and two alkanes, which it binds too weakly or not at all. In rev-vdW-DF2, 7 differences between them of over 0.2 eV (0.61 on average) were 25% off, and 100% had the right sign. So rev-vdW-DF2 missed our pass mark (0.2 eV and 25%, with differences under 50% off and 85% right in sign). Trends between faces are barely tested. No measured case had a halogen, a precursor or a large ligand, or was on Mo or a compound.", "A random 75 early fragments were searched again, about three times as hard and from another seed. In rev-vdW-DF2 that found a state over 0.1 eV lower (3% of a mean formation energy) in 6 of them, by at most 0.8 eV. The larger ones among them had had about 50 to 65 starts on PET-MAD, where later ones have 112."], "formation_energy_eV": {"reaction": "CH4(g) + NH3(g) → CHNH* + 2.5 H2(g)", "rev-vdW-DF2": 1.06, "r²SCAN+rVV10": 1.12, "optB88-vdW": 1.1, "RPBE": 1.85, "range": "0.79 eV, 62% of their mean size (0.06 eV without RPBE)", "signs": "agree"}, "in_rev-vdW-DF2": {"bonded": "C to 2 Ir; N to 1 Al and 1 Ir", "bonds_to_the_slab_Å": {"C1–Ir(s)": [2.02, 2.3], "N3–Al(s)": [1.95], "N3–Ir(s)": [2.25]}, "own_bonds_Å": {"C1–H2": 1.1, "C1–N3": 1.38, "N3–H4": 1.03}, "bader_charge_e": -0.69, "bader_charges_e": {"C1": 0.18, "H2": 0.06, "N3": -1.31, "H4": 0.38}, "work_function_eV": {"clean": 5.22, "with_it": 4.59}, "d_band_centre_of_the_bonded_atoms_when_clean_eV": -1.69, "largest_move_of_a_slab_atom_Å": 0.2, "wavenumbers_cm-1": "200 269 327 449 574 749 868 1105 1191 1302 2978 3343", "poses_and_their_eV_above_it_on_the_structures_mesh": [["C to 1 Ir; N to 1 Al", -0.05], ["C to 2 Ir; N to 1 Al and 1 Ir", 0.0], ["C to 1 Ir; N to 1 Ir", 0.01]], "structure_Å": "C1 0.00 0.00 1.46; H2 -0.55 0.35 2.35; N3 0.45 -1.30 1.51; H4 0.21 -1.87 2.33; Ir(s) 0.58 1.08 -0.14; Ir(s) -1.10 -1.25 -0.13; Al(s) 1.70 -1.51 0.04"}, "run_times": ["a search for a fragment's poses with the learned potential PET-MAD (68 atoms): 111 s on 16 vCPUs (Intel Xeon).", "relaxations with a learned potential, and not DFT (68 atoms): 9 s on one shared H100.", "rev-vdW-DF2 relaxation of a slab, 6 runs (64 to 68 atoms): 18 to 298 s each on 16 vCPUs (AMD EPYC, Intel Xeon).", "rev-vdW-DF2 single point on a slab, with a search for lower electronic states, 4 runs (64 to 68 atoms): 18 to 173 s each on 16 vCPUs (AMD EPYC).", "r²SCAN+rVV10 single point on a slab, with a search for lower electronic states, 2 runs (64 to 68 atoms): 67 to 135 s each on 16 vCPUs (AMD EPYC).", "optB88-vdW single point on a slab, with a search for lower electronic states, 2 runs (64 to 68 atoms): 24 to 36 s each on 16 vCPUs (AMD EPYC).", "RPBE single point on a slab, with a search for lower electronic states, 2 runs (64 to 68 atoms): 18 to 36 s each on 16 vCPUs (AMD EPYC, Intel Xeon).", "rev-vdW-DF2 force constants of an adsorbate by finite differences in the DFT code (68 atoms): 181 s on 16 vCPUs (AMD EPYC)."]}